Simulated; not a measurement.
{"formula": "MgMnTeO6", "space_group": "P-31c", "property": "relaxed structure and formation energy", "method": {"name": "r²SCAN+U (U = 1.7 eV on Mn)", "program": "dft", "known_error": "On oxides and halides with a U in our tests, it missed measured formation enthalpies by 0.03 eV per atom and volumes by 1% on average. Its competing phases and elements may have used one too. Put on one zero, their energies agreed within 0.13 meV per atom in nine of ten, but about one magnetic run in fifty ended in another state."}, "notes": ["A learned potential took the relaxation's first steps, and DFT finished it. No distortion of lower symmetry was looked for, except any that an order of spins or orbitals brings, so the crystal may be unstable against one.", "The values with spin–orbit coupling rest on a further run, with no atom moved and the spins started along c. All the others leave it out.", "The hull is built from a list of measured and predicted phases of these elements, in the same method. Most of those were relaxed by a learned potential and then loosely by DFT, which in a few left the potential's cell as it was.", "The energies of the metals with a U, and of O₂, F₂ and Cl₂, each have a shift that is fitted to measured formation enthalpies.", "The formation energy is relative to hcp Mg, Mn's fitted energy, trigonal Te and O₂'s fitted energy.", "Our list of phases has no other structure of this formula, so none was compared.", "Its gap is called direct or indirect in the zone of the magnetic cell, which is twice as large as the crystal's primitive cell and folds its bands.", "In our tests on oxides, the gap in r²SCAN with a U missed measured ones by 0.5 eV on average, and was about as often too wide as too narrow.", "r²SCAN+U can choose the wrong magnetic order, or give one to a crystal that really has none."], "structure": {"cell": {"a": 4.971, "c": 9.061}, "sites": [["Mg", "2b", 0, 0, 0], ["Mn", "2c", "1/3", "2/3", 0.25], ["Te", "2d", "2/3", "1/3", 0.25], ["O", "12i", 0.0038, 0.3579, 0.1351]], "relaxed_in": "r²SCAN+U (U = 1.7 eV on Mn)", "before_relaxation": {"source": "a calculated one from the Alexandria database", "space_group": "P-31c", "cell": {"a": 5.042, "c": 9.211}, "sites": [["Mg", "2b", 0, 0, 0], ["Mn", "2c", "1/3", "2/3", 0.25], ["Te", "2d", "2/3", "1/3", 0.25], ["O", "12i", 0.0028, 0.3577, 0.1348]]}}, "values": {"formation_energy_eV_per_atom": -1.879, "energy_above_hull_meV_per_atom": 0, "band_gap_eV": 2.7, "gap_is_direct": false, "least_direct_gap_eV": 2.72, "density_g_per_cm3": 5.19, "volume_Å3_per_atom": 10.77, "magnetic_order": "antiferromagnetic", "kind_of_order_is_decided_in_this_method": true, "net_moment_μB_per_formula_unit": 0.0, "formation_energy_with_spin_orbit_eV_per_atom": -1.871, "band_gap_with_spin_orbit_eV": 2.69, "dimensions_of_bonding": 3, "is_polar": false, "nearest_neighbours_Å": {"Mn–O": 1.9, "Te–O": 1.92, "Mg–O": 2.15}, "neighbours": {"Mg": "6 O at 2.15 Å [MgO₆ octahedron]", "Mn": "6 O at 1.90 Å [MnO₆ octahedron, angles 83 to 93°]", "Te": "6 O at 1.92 Å [TeO₆ octahedron, angles 82 to 93°]", "O": "1 Mn at 1.90 Å, 1 Te at 1.92 Å and 1 Mg at 2.15 Å"}, "shortest_distances_of_other_pairs_Å": {"Mg–Mn": 3.66}, "lowest_mixture_of_other_formulas": [{"formula": "MgTeO4", "space_group": "P2/c", "share_of_atoms": 0.667, "formation_energy_eV_per_atom": -1.873, "structure_is_from": "the Materials Project"}, {"formula": "MnO2", "space_group": "P4_2/mnm", "share_of_atoms": 0.333, "formation_energy_eV_per_atom": -1.836, "structure_is_from": "the Materials Project"}], "energy_above_that_mixture_meV_per_atom": -18}, "notes_on_the_results": {"notes": ["Through its 6 O, Mg shares corners with 6 Mn and 6 Te. Through its 6 O, Mn shares edges with 3 Te, and corners with 6 Mg. Through its 6 O, Te shares edges with 3 Mn, and corners with 6 Mg.", "The relaxed crystal is itself among the listed phases, one from Alexandria.", "Occupations of the d shells' natural orbitals, out of 1 for each spin, with U = 1.7 eV on Mn: Mn, majority 0.99 × 3, 0.48 × 2 and minority 0.33 × 2, 0.13 × 2, 0.12."]}, "run_times": {"relaxation_and_ground_state": ["The learned potential PET-OMat, first guess at the structure, which DFT may not use (18 atoms): 8 s on 4 vCPUs (Intel Xeon).", "r²SCAN+U single point, 7 runs (18 atoms): from 8 s (75 k-points, light settings) to 17 s (108 k-points, spin-polarised, light settings) on 4 vCPUs (AMD EPYC), summing to 93 s.", "r²SCAN+U single point, 6 runs (spin-polarised): from 11 s (36 atoms, 50 k-points, light settings) to 24 s (36 atoms, 128 k-points) on 16 vCPUs (AMD EPYC), summing to 1.7 min.", "r²SCAN+U relaxation (18 atoms, 75 k-points, spin-polarised, 6 steps): 16 s on 16 vCPUs (AMD EPYC).", "r²SCAN+U single point with band energies, 4 runs (36 atoms, spin-polarised): from 16 s (16 k-points, bands at 14 k-points) to 49 s (128 k-points, bands at 70 k-points) on 16 vCPUs (AMD EPYC), summing to 2.4 min.", "r²SCAN+U+SOC single point with band energies (36 atoms, 16 k-points, bands at 14 k-points): 5.7 min on 16 vCPUs (AMD EPYC).", "Together these used 2.8 vCPU-hours."]}}